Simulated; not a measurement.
{"formula": "CsTlSeO4", "space_group": "I-4", "property": "Bader charges", "method": {"name": "r²SCAN+rVV10, with Bader's analysis of the density", "program": "our DFT code", "known_error": "In our tests on over 100 crystals, our DFT code's and VASP's mean charges of an element differed by 0.01 e in the median, and by about 0.3 e at most, in perchlorates, where our DFT code's match a calculation with all the electrons."}, "notes": ["A Bader charge is not an oxidation state: in a salt it's usually smaller, and in an alloy it also counts how the atoms share the space.", "Our own script averages the atoms' charges, and gives any maximum of the density on a bond between two like atoms of a non-metal or metalloid to those atoms.", "The values leave out spin–orbit coupling.", "The remaining notes are on the crystal's structure and ground state.", "The gap in r²SCAN+rVV10 is typically 20 to 30% too narrow, by our tests.", "With spin–orbit coupling a gap in r²SCAN+rVV10 is usually too narrow, so it needn't be nearer the real one than the gap without."], "structure": {"cell": {"a": 6.63, "c": 8.646}, "sites": [["Cs", "2a", 0, 0, 0], ["Tl", "2b", 0, 0, 0.5], ["Se", "2c", 0, 0.5, 0.25], ["O", "8g", 0.1232, 0.3353, 0.3578]], "relaxed_in": "r²SCAN+rVV10", "starting_structure": "a calculated one from the Alexandria database"}, "values": {"mean_charges_e": {"Cs": 0.9, "Tl": 0.83, "Se": 2.92, "O": -1.16}, "mean_basin_volumes_Å3": {"Cs": 39.3, "Tl": 34.8, "Se": 8.9, "O": 19.4}}, "ground_state": {"method": "r²SCAN+rVV10", "program": "our DFT code", "energy_above_hull_meV_per_atom": 107, "magnetic_order": "none"}, "notes_on_the_results": {"notes": ["The basins leave out 15% of the cell, where the density is under 0.001 electrons per bohr³."]}, "run_times": {"this_property": ["Our DFT code, r²SCAN+rVV10 single point with Bader charges (7 atoms, 192 k-points): 23 s on 4 vCPUs (Intel Xeon)."]}}